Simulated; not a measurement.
{"formula": "C8H12CuN4O6V2", "space_group": "P2_1/c", "property": "orbital make-up of the electronic states", "method": {"name": "r²SCAN+rVV10, with Löwdin's projections of the states", "program": "our DFT code", "known_error": "In our tests on 61 crystals, our DFT code and VASP agreed within 0.05 eV on a centre and 1 point on a share nine times in ten, but another choice of orbitals often changes a share by 10 to 60% of itself, and typically moves a centre by 0.1 eV, or by 0.3 for an early metal's d and 0.7 for a metal's p."}, "notes": ["Our DFT code projects the states on free atoms' orbitals, made orthogonal by Löwdin's method, and our own script averages over energy, so counts and shares are approximate.", "A shell's centre is the mean energy of the middle 80% of its filled states, over all its element's atoms, and its marks are the means around their 10% and 90% points. Its count includes its share of the bonds, so a formally empty shell has one too.", "What a shell has below the lowest energy that is counted, as in the 2s bands of N, O and F, is left out, so its count can be short.", "Energies are from the valence-band top, and states are counted down to −12 eV. A shell may have gaps between its marks, so its centre is a mean and needn't be a level. Weight in a distant band can pull a mark far out, and the centre too.", "The shares of the highest filled and the lowest empty state are means over any states that are degenerate with them. Those within 0.3 eV can differ, since a flatter band nearby can outweigh that state.", "The rest of the states lies in shells that aren't named, such as most elements' outer s, or in no orbital, as between the atoms. Most metals' empty p shells aren't projected on, so their neighbours' counts and shares take in part of that weight.", "The remaining notes are on the crystal's structure and ground state.", "r²SCAN binds monovalent Cu in oxides too weakly against divalent Cu and the metal, by about 0.1 eV for each Cu atom in our test against measurement. So it makes Cu₂O unstable against CuO and Cu, though the real one is stable.", "Without a U, the gap in r²SCAN+rVV10 of a compound with moments on an open d shell can be several times too narrow.", "r²SCAN+rVV10 can choose the wrong magnetic order, or give one to a crystal that really has none."], "caution": "The crystal's structure or ground state is in some doubt; see the notes after the results.", "values": {"filled_shells": {"Cu 3d": {"electrons_per_atom": 9.2, "centre_eV": -2.22, "lower_mark_eV": -4.6, "upper_mark_eV": -0.8}, "V 3d": {"electrons_per_atom": 3.0, "centre_eV": -3.9, "lower_mark_eV": -5.2, "upper_mark_eV": -2.2}, "C 2p": {"electrons_per_atom": 2.8, "centre_eV": -5.11, "lower_mark_eV": -9.3, "upper_mark_eV": -0.6}, "O 2p": {"electrons_per_atom": 4.8, "centre_eV": -3.02, "lower_mark_eV": -5.0, "upper_mark_eV": -1.4}, "N 2p": {"electrons_per_atom": 3.3, "centre_eV": -5.05, "lower_mark_eV": -9.7, "upper_mark_eV": -1.4}, "H 1s": {"electrons_per_atom": 0.7, "centre_eV": -6.02, "lower_mark_eV": -9.5, "upper_mark_eV": -3.7}}, "shares_within_0.3_eV_of_the_valence_band_top_percent": {"C 2p": 54, "Cu 3d": 16, "O 2p": 12, "N 2p": 10, "V 3d": 2, "H 1s": 1, "the rest": 5}, "shares_within_0.3_eV_of_the_conduction_band_bottom_percent": {"Cu 3d": 52, "O 2p": 13, "V 3d": 13, "N 2p": 10, "C 2p": 1, "the rest": 10}, "shares_of_the_highest_filled_state_percent": {"Cu 3d": 32, "O 2p": 25, "N 2p": 20, "C 2p": 9, "V 3d": 3, "H 1s": 1, "the rest": 11}, "shares_of_the_lowest_empty_state_percent": {"Cu 3d": 48, "V 3d": 19, "O 2p": 11, "N 2p": 9, "C 2p": 1, "the rest": 11}, "other_spins_edge_below_the_valence_band_top_eV": 0.12, "other_spins_edge_above_the_conduction_band_bottom_eV": 0.28, "top_and_bottom_have_opposite_spins": true}, "structure": {"cell": {"a": 9.367, "b": 5.271, "c": 15.109, "beta": 120.1}, "sites": [["Cu", "2a", 0, 0, 0], ["V", "4e", 0.3782, 0.0462, 0.2251], ["C", "4e", 0.0401, 0.6437, 0.8544], ["C", "4e", 0.0471, 0.5554, 0.1384], ["C", "4e", 0.2063, 0.0979, 0.4838], ["C", "4e", 0.3393, 0.7271, 0.4524], ["O", "4e", 0.2236, 0.5223, 0.6073], ["O", "4e", 0.311, 0.1722, 0.2944], ["O", "4e", 0.4864, 0.7384, 0.7884], ["N", "4e", 0.0579, 0.2057, 0.4428], ["N", "4e", 0.1999, 0.6128, 0.9324], ["H", "4e", -0.0025, 0.2005, 0.1988], ["H", "4e", 0.1768, 0.595, 0.1848], ["H", "4e", 0.2981, 0.5307, 0.4366], ["H", "4e", 0.3173, 0.1644, 0.5499], ["H", "4e", 0.3869, 0.7176, 0.9026], ["H", "4e", 0.4349, 0.7466, 0.5324]], "relaxed_in": "r²SCAN+rVV10", "starting_structure": "a measured one from the Crystallography Open Database"}, "ground_state": {"method": "r²SCAN+rVV10", "program": "our DFT code", "energy_above_hull_meV_per_atom": 177, "magnetic_order": "ferromagnetic", "kind_of_order_is_decided_in_this_method": false}, "notes_on_the_results": {"notes": ["The remaining notes are on the crystal's structure and ground state.", "The magnetic order is undecided, since the lowest states are too close to rank with confidence.", "The gap depends on the order: in r²SCAN+rVV10 and on the same k-points, another state, with opposed spins and no net moment, has a gap that is 0.06 eV wider."]}, "run_times": {"this_property": ["Our DFT code, r²SCAN+rVV10 single point with density of states (66 atoms, 45 k-points, 330-point k-mesh for the density of states, spin-polarised): 4.7 min on 16 vCPUs (AMD EPYC)."]}}